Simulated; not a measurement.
{"formula": "ZrNiPtZn", "space_group": "I-4m2", "property": "optical response and colour of a metal", "method": {"name": "r²SCAN", "program": "dft", "known_error": "In our tests on 21 metals, its reflectance near 633 nm missed the measured one by 4 percentage points in the median, but by 19 to 28 in copper, TiN and AuAl₂, and in an earlier test by 38 in VN."}, "notes": ["The spectrum is that of independent particles, without local fields or spin–orbit coupling. The free electrons' damping isn't calculated, but taken as 0.1 eV. The transitions between bands are smeared by 0.1 eV, and their lifetimes, which would smooth peaks and dips, are left out.", "A reflectance is a flat surface's at normal incidence, and the colour is that of its mirror reflection in daylight. They and ε are means over polarisations. The film is free-standing and has that mean ε, and the sunlight is AM1.5G. The sphere is far smaller than the wavelength, and a value for a range is a mean over photon energy.", "These are the figures of the magnetic order that is given, and can change much with that order. The plasma energy and colour can be far off if the moments are false.", "The lowest plasmon is taken as the first energy at which ε₁ rises through zero with an ε₂ under 2, or under 5 if that zero is sharp. The strongest peak of energy loss can lie far higher. Over 8 eV ε₁ often grazes zero, so the plasmon can be many eV wide, and another zero could have counted. Its energy hasn't been tested against measurement."], "caution": "The crystal's structure or ground state is in some doubt; see the notes after the results.", "structure": {"cell": {"a": 4.041, "c": 7.426}, "sites": [["Zr", "2a", 0, 0, 0], ["Ni", "2c", 0, 0.5, 0.25], ["Pt", "2d", 0, 0.5, 0.75], ["Zn", "2b", 0, 0, 0.5]], "relaxed_in": "r²SCAN", "starting_structure": "a calculated one from the Alexandria database"}, "values": {"unscreened_plasma_energy_of_free_electrons_eV": 2.74, "least_unscreened_plasma_energy_over_polarisations_eV": 2.64, "polarisation_of_plasmon_and_onset": "along c", "lowest_plasmon_eV": 15.01, "interband_onset_eV": null, "reflectance_percent": {"450 nm": 52, "550 nm": 52, "633 nm": 55, "650 nm": 55}, "permittivity_at_633_nm": {"ε1": 3.8, "ε2": 25}, "interband_ε2": {"0.5 eV": 61, "0.75 eV": 46, "1 eV": 32, "1.25 eV": 24, "1.5 eV": 27, "2 eV": 25, "3 eV": 16, "5 eV": 11}, "colour_CIELAB": {"L*": 78, "a*": 2, "b*": 1, "C*": 3}, "sunlight_absorbed_by_an_opaque_piece_percent": 45, "daylight_through_a_10_nm_film_percent": 21, "width_of_hyperbolic_range_eV": 0.0, "absorption_of_a_small_sphere_in_water_um2_per_um3": {"400 to 700 nm": 13, "700 to 1350 nm": 4.5}, "mean_interband_ε2_from_800_to_2500_nm": 36}, "ground_state": {"method": "r²SCAN", "program": "dft", "energy_above_hull_meV_per_atom": 71, "magnetic_order": "antiferromagnetic", "kind_of_order_is_decided_in_this_method": false}, "notes_on_the_results": {"notes": ["The free electrons' plasma energy is 2.74 eV (2.6 across c and 2.9 along c). The plasmon is given for light polarised along c, where the crystal conducts best. That polarisation's ε₁ first rises through zero at 0.48 eV, but with an ε₂ of 60 that is too damped to count as a plasmon. The lowest zero that is sharp, or has little loss, is the plasmon at 15.01 eV.", "For light polarised along c, the ε₂ of the transitions between bands is already over 1 at 0.3 eV, the lowest energy that is looked at, so no onset is given. A clear window, in which it stays under 1 just above the plasmon, is looked for only where the plasmon lies under 5 eV.", "The absorption of a small sphere of it in water has no strong, clear peak between 0.5 and 5 eV, but rises to 46 μm² per μm³ by 5 eV. The sphere's plasmon needs ε₁ near −3.5 and a small ε₂.", "From 2.83 eV to 3.40 eV, ε₁ is negative for one polarisation and positive for another, and that is the widest of several such stretches. But to count as hyperbolic it has to be larger in size than ε₂ in both, and no such range is 0.05 eV wide. Within that stretch it comes nearest at 3.27 eV, where ε is −1.4 + 14i across c and 1.9 + 17i along c.", "The remaining notes are on the crystal's structure and ground state.", "The magnetic order is undecided, since the lowest states are too close to rank with confidence. DFT often gives a metal weak moments that the real one lacks, so this one's may not be real."]}, "run_times": {"this_property": ["r²SCAN single point with independent-particle optics (8 atoms, 1,728 k-points, 129 bands, k·p interpolation between the k-points, spin-polarised): 1.8 min on 16 vCPUs (AMD EPYC)."]}}